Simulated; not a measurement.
{"formula": "AlAs", "space_group": "P6_3/mmc", "property": "optical response and colour of a metal", "method": {"name": "r²SCAN", "program": "dft", "known_error": "In our tests on 21 metals, its reflectance near 633 nm missed the measured one by 4 percentage points in the median, but by 19 to 28 in copper, TiN and AuAl₂, and in an earlier test by 38 in VN."}, "notes": ["The spectrum is that of independent particles, without local fields or spin–orbit coupling. The free electrons' damping isn't calculated, but taken as 0.1 eV. The transitions between bands are smeared by 0.1 eV, and their lifetimes, which would smooth peaks and dips, are left out.", "A reflectance is a flat surface's at normal incidence, and the colour is that of its mirror reflection in daylight. They and ε are means over polarisations. The film is free-standing and has that mean ε, and the sunlight is AM1.5G. The sphere is far smaller than the wavelength, and a value for a range is a mean over photon energy.", "The lowest plasmon is taken as the first energy at which ε₁ rises through zero with an ε₂ under 2, or under 5 if that zero is sharp. The strongest peak of energy loss can lie far higher. Over 8 eV ε₁ often grazes zero, so the plasmon can be many eV wide, and another zero could have counted. Its energy hasn't been tested against measurement.", "The remaining notes are on the crystal's structure and ground state.", "A real form can lie above another if it is made at high pressure or temperature. DFT can also misrank two forms, as r²SCAN puts rutile above anatase, and hcp Co above bcc."], "structure": {"cell": {"a": 3.761, "c": 5.902}, "sites": [["Al", "2a", 0, 0, 0], ["As", "2c", "1/3", "2/3", 0.25]], "relaxed_in": "r²SCAN", "starting_structure": "a calculated one from the Materials Project"}, "values": {"unscreened_plasma_energy_of_free_electrons_eV": 3.66, "least_unscreened_plasma_energy_over_polarisations_eV": 3.37, "polarisation_of_plasmon_and_onset": "along c", "lowest_plasmon_eV": 18.05, "interband_onset_eV": null, "reflectance_percent": {"450 nm": 47, "550 nm": 56, "633 nm": 55, "650 nm": 54}, "permittivity_at_633_nm": {"ε1": 35, "ε2": 22}, "interband_ε2": {"0.5 eV": 3.7, "0.75 eV": 2.2, "1 eV": 1.4, "1.25 eV": 1.8, "1.5 eV": 5.7, "2 eV": 26, "3 eV": 16, "5 eV": 20}, "colour_CIELAB": {"L*": 79, "a*": -2, "b*": 7, "C*": 8}, "sunlight_absorbed_by_an_opaque_piece_percent": 53, "daylight_through_a_10_nm_film_percent": 13, "width_of_hyperbolic_range_eV": 0.0, "absorption_of_a_small_sphere_in_water_um2_per_um3": {"400 to 700 nm": 7.9, "700 to 1350 nm": 1.5}, "mean_interband_ε2_from_800_to_2500_nm": 2.5}, "ground_state": {"method": "r²SCAN", "program": "dft", "energy_above_hull_meV_per_atom": 318, "magnetic_order": "none"}, "notes_on_the_results": {"notes": ["The DFT code found the electrons' ground state again for the spectrum, with its own PAW datasets, at the structure that an earlier build had relaxed. The spectrum's ε₁ includes, at each photon energy, the part from the empty bands above those that are summed, and from the atoms' cores where their datasets allow that.", "The free electrons' plasma energy is 3.66 eV (3.4 across c and 4.2 along c). The plasmon is given for light polarised along c, where the crystal conducts best. That polarisation's ε₁ first rises through zero at 0.88 eV, but with an ε₂ of 6.4 that is too damped to count as a plasmon. The lowest zero that is sharp, or has little loss, is the plasmon at 18.05 eV. By axis, the lowest plasmons are: 0.77 eV across c and none under 8 eV (a zero at 0.88 eV is too damped) along c.", "Up to 8 eV, the mean ε₂ of the transitions between bands has local peaks of 36 at 2.2 eV and 29 at 3.8 eV. For light polarised along c, the ε₂ of the transitions between bands is already over 1 at 0.3 eV, the lowest energy that is looked at, so no onset is given. A clear window, in which it stays under 1 just above the plasmon, is looked for only where the plasmon lies under 5 eV.", "At 633 nm, depending on the polarisation, it reflects 53% across c and 59% along c, a contrast of 6 points.", "Between 0.5 and 5 eV, a small sphere of it in water absorbs with its most prominent peak at 0.72 eV, where its cross-section for each volume is 14 μm² per μm³ and ε is −2.9 + 4.1i for the polarisation that absorbs most. By 5 eV that cross-section has risen further, to 27. The sphere's plasmon needs ε₁ near −3.5 and a small ε₂.", "From 2.38 eV to 2.93 eV, ε₁ is negative for one polarisation and positive for another, and that is the widest of several such stretches. But to count as hyperbolic it has to be larger in size than ε₂ in both, and no such range is 0.05 eV wide. Within that stretch it comes nearest at 2.60 eV, where ε is 9.3 + 13i across c and −7.2 + 28i along c.", "The remaining notes are on the crystal's structure and ground state.", "The crystal lies 318 meV per atom above another structure of this formula, a measured one (COD 1540257) in space group F-43m."]}, "run_times": {"this_property": ["r²SCAN single point with independent-particle optics (4 atoms, 1,152 k-points, 23 empty bands, k·p interpolation between the k-points): 16 s on 16 vCPUs (Intel Xeon)."]}}